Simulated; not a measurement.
{"formula": "Ca2TiPt4Si3", "space_group": "P-4m2", "property": "electric field gradients and quadrupole couplings", "method": {"name": "r²SCAN", "program": "dft", "known_error": "These runs use's own PAW data, which differ from the ground state's."}, "notes": ["The gradients are for atoms at rest. Vzz is the tensor's principal value of largest size. A coupling is the size of eQVzz/h, for the isotope's tabulated quadrupole moment Q (Stone, IAEA, INDC(NDS)-0833, 2021). A site's number counts its element's sites in the structure's order.", "Spin–orbit coupling is left out, which can move the gradients at and beside Pt. In our tests it moved some heavy elements' by next to nothing, and Bi's in Bi₂Se₃ by over half."], "caution": "Some of these results are doubtful; see the notes after them.", "values": {"sites": {"Ca": {"Vzz_1e21_V_per_m2": 1.13, "asymmetry": 0.83, "isotope": "43Ca", "quadrupole_coupling_size_MHz": 1.12, "highest_NQR_line_MHz": 0.222}, "Ti": {"Vzz_1e21_V_per_m2": 1.54, "asymmetry": 0.0, "isotope": "49Ti", "quadrupole_coupling_size_MHz": 9.2, "highest_NQR_line_MHz": 1.97}, "Pt1": {"Vzz_1e21_V_per_m2": -4.56, "asymmetry": 0.0, "Vzz_axis": "along c"}, "Pt2": {"Vzz_1e21_V_per_m2": -4.42, "asymmetry": 0.0, "Vzz_axis": "along c"}, "Pt3": {"Vzz_1e21_V_per_m2": 39.0, "asymmetry": 0.03, "Vzz_axis": "at right angles to c"}, "Si1": {"Vzz_1e21_V_per_m2": 1.47, "asymmetry": 0.0}, "Si2": {"Vzz_1e21_V_per_m2": -2.36, "asymmetry": 0.27}}}, "structure": {"cell": {"a": 4.086, "c": 10.598}, "sites": [["Ca", "2g", 0, 0.5, 0.2575], ["Ti", "1a", 0, 0, 0], ["Pt", "1c", 0.5, 0.5, 0.5], ["Pt", "1d", 0, 0, 0.5], ["Pt", "2g", 0, 0.5, 0.8579], ["Si", "1b", 0.5, 0.5, 0], ["Si", "2g", 0, 0.5, 0.6327]], "relaxed_in": "r²SCAN", "starting_structure": "a calculated one from the Alexandria database"}, "ground_state": {"method": "r²SCAN", "program": "dft", "energy_above_hull_meV_per_atom": 48, "magnetic_order": "none"}, "notes_on_the_results": {"notes": ["By Löwdin's projections in the DFT code, Pt1's d orbitals hold 8.98 electrons, and dxy + dx²−y² − (dxz + dyz)/2 − dz² is −0.05, with z along the axis of Vzz; Pt2's d orbitals hold 8.97 electrons, and dxy + dx²−y² − (dxz + dyz)/2 − dz² is −0.06, with z along the axis of Vzz; Pt3's d orbitals hold 8.94 electrons, and dxy + dx²−y² − (dxz + dyz)/2 − dz² is 0.00, with z along the axis of Vzz. These counts move charge from anions to cations, so they compare only between sites with like neighbours, and to about 0.03 electron. A positive imbalance makes Vzz more positive, but uneven p orbitals, which aren't counted, often outweigh it.", "The gradient at Pt1, Pt2 and Pt3 is what is left of large parts that cancel.", "At Ca, Ti, Si1 and Si2, a coarser mesh of k-points may change the gradient by up to a quarter, or by 0.04 × 10²¹ V/m² where it is small.", "We haven't compared a gradient at Pt1, Pt2 and Pt3 with measurement, so the known error doesn't cover it.", "Where the asymmetry is near 1, Vzz's sign and axis say little."]}, "run_times": {"this_property": ["r²SCAN single point with electric field gradients (10 atoms, 2,250 k-points): 1.9 min on 4 vCPUs (Intel Xeon).", "r²SCAN single point with electric field gradients on a coarser k-mesh as a check (10 atoms, 1,024 k-points): 75 s on 4 vCPUs (Intel Xeon).", "r²SCAN single point (10 atoms, 486 k-points): 34 s on 4 vCPUs (AMD EPYC).", "Together these used 15 vCPU-minutes."]}}